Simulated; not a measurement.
{"defect": "a vacancy of O", "place": "4.6 Å from the electrode's outer plane at interface 2, in the monoclinic ZrO₂", "stack": "monoclinic ZrO₂(010) between TiN(001) electrodes with 5.5 more O per nm²", "series": ["A vacancy of O (4-fold in the interior), in a stack of monoclinic ZrO₂(010) between TiN(001) electrodes with 5.5 more O per nm², by its depth"], "model": "The clean cell has 300 atoms and an area of 108 Å², with sides of 10.7 and 10.8 Å. It repeats the electrode and the oxide with no vacuum, so it's a shorted capacitor with two interfaces, whose outer planes of metal are 22.0 Å apart. The electrode is 5 atomic planes of rock-salt TiN(001). It's strained by +3.3% and −2.3% in the plane, to fit the oxide, which has r²SCAN's lattice. The oxide has 6 O atoms beyond its formula for each interface. From interface 1 to 2, its planes of 8 cations have 14, 16, 16, 16, 16, 16, 16 and 14 O atoms before, between and after them. The learned potential PET-MAD annealed its faces from 2200 K, with springs that kept the electrode whole and the layers from mixing. r²SCAN took the lowest of 3 such stacks, tried 14 local disturbances on it (none of the last round lowered it by over 0.06 eV), and relaxed its atoms and period. It is one model, and a real interface has many structures.", "method": "Plane-wave PAW DFT, with waves that fade out about a cutoff of 510 eV and end at 561, a shifted 2×2×1 k-mesh and 0.2 eV of Gaussian smearing, extrapolated to none. The meta-GGA r²SCAN and the screened hybrid HSE06 each relaxed all the atoms, and the meta-GGA LAK is a single point on r²SCAN's structures. Each functional's last run had a search for lower electronic states, and a free spin unless a note says otherwise. A hybrid gives the oxide the widest gap of these, and is the least suited to the metal. The learned potential PET-MAD relaxed 11 starts at this site. r²SCAN relaxed 1 of the resulting forms and the unrelaxed site, and then the lowest with its ions moved as for a higher and a lower charge. HSE06 began from r²SCAN's lowest, from any near rival of another charge, from the unrelaxed site, and with those moves if a level lay near the Fermi level. Before r²SCAN's lowest form was chosen, another learned potential relaxed 64 distortions of the best so far, which gave no new form to try. The lattice is the clean stack's. Every formation energy includes r²SCAN's step to a 4×4×1 mesh, which is +0.06 eV. The oxide's band edges are its bulk's in the same functional, lined up by the potential at its inner atoms. The cell is neutral, so any charge on the defect comes from the electrodes, whose Fermi level sets it. Every value is for this cell's 9.2 × 10¹³ defects per cm², with no correction to a lone defect. Inside the oxide that density favours smaller charges, lowers a positive defect's levels and raises a negative one's. No value has vibrations or temperature.", "known_errors": "Against 10 measured barriers for electrons, in stacks with stoichiometric interfaces, HSE06 was 1.34 eV off on average (42% of their size), mostly too low. That failed our check, as it did no better between like cases than predicting no change. Against 8 measured barriers for electrons, in stacks with oxidised interfaces, HSE06 was 0.80 eV off on average (25% of their size), mostly too low. That failed our check, as it did no better between like cases than predicting no change. A defect's shift of the barrier had the measured sign in 9 of 9 cases in HSE06, as a median over sites, though 7 of those medians were under 0.1 eV. No formation energy or size of a shift was checked. Where this model's barriers differ from a real gate's, a defect inside the oxide can take another charge there, and its energy differs by about its charge times that. In r²SCAN, doubling the cell's area (at one k-point) lowered the formation energies of charged defects inside the oxide by 0.07 to 0.21 eV in HfO₂ (four cases, averaging 3.5% of their mean size) and by 0.4 to 0.5 eV in SiO₂ (three, 23%). It moved two in amorphous Al₂O₃ by −0.1 and +0.7 eV, the second of which had rebuilt the small cell's glass, and two at an interface by up to 0.06 eV. A harder search, from other random starts, agreed within 0.02 eV in 22 of 23 sampled cases, and lowered one O vacancy in a glass by 1.4 eV (23%). Both used only PET-MAD. Further starts from another learned potential lowered 5 of 50 cases by over 0.1 eV, by a median of 0.4 eV (19%) and up to 4.8, and the method says whether this case had those. No search annealed, so a lower form can still be missed, above all in a glass.", "notes": ["It's only metastable here: a relaxation in which the vacancy hopped or its surroundings rebonded gave a lower formation energy, of about 2.88 eV in HSE06 and about 2.92 eV in r²SCAN."], "conventions": "A formation energy exchanges atoms with O₂ molecules. Edges and peaks count from the Fermi level, and the near atoms' places from the defect, with z rising through the oxide from interface 1 to 2. The barrier runs from the Fermi level to the oxide's conduction edge, and HSE06's is for its own relaxed stack. The bands' shift fades towards a far electrode because the two are shorted. A peak is one in the density of Kohn–Sham states on the oxide's atoms near the defect, between −5 and +2.8 eV, and isn't a charge transition level. An orbital of both spins that lay wholly on those atoms would count as two states. The defect's charge state counts from the clean site, and is inferred from the count of electrons, the spin and the electrode's gain of Bader electrons, where those agree. Other charge states are given if they were found within 0.7 eV in r²SCAN, or 0.35 in HSE06. The electrode's gain is a tenth to four fifths of the charge, since the oxide's polarisation offsets part of it, and its outer layer can take part. The energy of moving this site's O atom elsewhere is the vacancy's formation energy plus that of the O in its new place, in a separate cell with r²SCAN's structure, so the two don't interact. A negative scavenging energy means that the electrode's interior would take it. An O that is added at the interface often takes another's site and pushes that one along it or into the oxide, so its energy depends on this model's structure.", "the_site_in_the_clean_stack_in_r²SCAN": [{"atom": "O264", "bonds_angstrom": ["Zr 2.16", "Zr 2.16", "Zr 2.17", "Zr 2.31"], "bader_charge": -1.36}], "formation_energy_eV": {"HSE06": 5.82, "LAK": 5.87, "r²SCAN": 5.92}, "inferred_charge_state": {"HSE06": "+1", "LAK": "+1", "r²SCAN": "+1"}, "scavenging_energies_eV": {"on an inner site of the electrode's N, which is pushed towards the interface or into it": {"HSE06": 4.9, "LAK": 5.18, "r²SCAN": 5.05}, "in a vacancy of N that the electrode already has": {"HSE06": 1.36, "LAK": 1.14, "r²SCAN": 1.06}}, "moving_its_O_to_the_nearer_interface_eV": {"HSE06": 4.21, "LAK": 3.91, "r²SCAN": 4.05}, "electron_barrier_of_the_clean_interface_eV": {"HSE06": 1.73, "LAK": 1.55, "r²SCAN": 1.52}, "agreement_of_the_functionals": {"formation_energy": "the same sign in all, with a spread of 0.10 eV, or 2% of its mean size"}, "relaxed_structure": {"HSE06": {"bonds_angstrom": {"Zr251": {"O236": 2.04, "O259": 2.04, "O247": 2.09, "O237": 2.13, "O242": 2.2, "O267": 2.33}, "Zr254": {"O269": 2.02, "O246": 2.04, "O258": 2.12, "O268": 2.14, "O242": 2.16, "O238": 2.3}, "Zr273": {"O285": 1.94, "O298": 2.06, "O269": 2.07, "O257": 2.13, "O267": 2.3, "O281": 2.42}, "Zr280": {"O297": 2.04, "O298": 2.08, "O272": 2.09, "O286": 2.13, "O284": 2.14, "O268": 2.17}}, "distances_across_the_vacancy_angstrom": {"Zr254–Zr273": {"now": 3.44, "clean": 3.35}, "Zr273–Zr280": {"now": 3.71, "clean": 3.48}, "Zr254–Zr280": {"now": 3.67, "clean": 3.48}, "Zr251–Zr273": {"now": 3.64, "clean": 3.54}, "Zr251–Zr254": {"now": 3.73, "clean": 3.58}, "Zr251–Zr280": {"now": 4.29, "clean": 4.02}}, "largest_move_of_a_host_atom_angstrom": {"within 5 Å": 0.2, "beyond": 0.11}, "near_atoms_angstrom": {"Zr254": [1.41, 1.42, -0.98], "Zr273": [-1.2, 1.42, 1.27], "Zr251": [-1.41, -0.99, -1.46], "O298": [-0.14, 0.01, 2.35], "O242": [0.09, 0.37, -2.34], "Zr280": [1.49, -1.09, 1.7], "O269": [0.33, 2.47, 0.37], "O268": [2.52, -0.07, 0.08], "O267": [-2.67, -0.03, 0.25], "O272": [1.01, -2.52, 0.26], "O259": [-1.59, -2.58, -0.19], "O257": [-2.32, 2.46, -0.22], "O284": [0.02, -2.29, 2.67], "O236": [-0.43, -2.05, -2.89], "O237": [-2.58, 0.43, -2.53], "O286": [2.57, 0.5, 2.61], "O248": [2.27, -2.04, -2.25], "O238": [2.75, 0.45, -2.58], "O258": [3.08, 2.45, -0.18], "O285": [-2.41, 1.55, 2.78], "O281": [-0.05, 2.91, 2.78], "O246": [1.43, 3.07, -2.18], "O247": [-3.07, -2.02, -2.19], "O297": [2.56, -2.51, 2.69]}}, "r²SCAN": {"bonds_angstrom": {"Zr251": {"O236": 2.04, "O259": 2.05, "O247": 2.1, "O237": 2.14, "O242": 2.2, "O267": 2.31}, "Zr254": {"O269": 2.03, "O246": 2.04, "O258": 2.13, "O268": 2.15, "O242": 2.16, "O238": 2.28}, "Zr273": {"O285": 1.95, "O298": 2.07, "O269": 2.08, "O257": 2.13, "O267": 2.29, "O281": 2.39}, "Zr280": {"O297": 2.07, "O298": 2.08, "O272": 2.08, "O286": 2.13, "O284": 2.13, "O268": 2.16}}, "distances_across_the_vacancy_angstrom": {"Zr254–Zr273": {"now": 3.43, "clean": 3.34}, "Zr254–Zr280": {"now": 3.66, "clean": 3.48}, "Zr273–Zr280": {"now": 3.72, "clean": 3.48}, "Zr251–Zr273": {"now": 3.62, "clean": 3.53}, "Zr251–Zr254": {"now": 3.72, "clean": 3.58}, "Zr251–Zr280": {"now": 4.27, "clean": 4.01}}, "largest_move_of_a_host_atom_angstrom": {"within 5 Å": 0.21, "beyond": 0.08}}}, "electrons": {"HSE06": {"oxide_edges_nearest_the_defect_in_the_clean_stack_eV": {"valence": -3.49, "conduction": 1.72}, "those_edges_as_the_layer_of_defects_shifts_them_eV": {"valence": -3.61, "conduction": 1.6}, "peaks_that_it_adds_in_that_gap": [{"eV": -0.73, "state": "filled", "states_on_the_near_atoms": 0.8, "mostly_on": ["Zr273", "Zr251", "Zr254"]}, {"eV": 1.03, "state": "empty", "states_on_the_near_atoms": 0.7, "mostly_on": ["Zr273", "Zr254", "Zr251"]}], "bader_electrons_gained_by_the_electrode": 0.39, "bader_charges": {"Zr251": 2.57, "Zr254": 2.56, "Zr273": 2.46, "Zr280": 2.67}, "their_changes_from_the_clean_stack": {"Zr251": -0.16, "Zr254": -0.17, "Zr273": -0.26, "Zr280": -0.06}, "spin_on_the_near_atoms_muB": 0.86, "shift_of_the_oxide's_bands_eV_by_distance_from_that_interface": {"5 Å": -0.12, "9 Å": -0.13, "12 Å": -0.11, "15 Å": -0.07, "18 Å": -0.04}}, "LAK": {"oxide_edges_nearest_the_defect_in_the_clean_stack_eV": {"valence": -2.75, "conduction": 1.53}, "those_edges_as_the_layer_of_defects_shifts_them_eV": {"valence": -2.88, "conduction": 1.4}, "peaks_that_it_adds_in_that_gap": [{"eV": -0.58, "state": "filled", "states_on_the_near_atoms": 0.8, "mostly_on": ["Zr273", "Zr254", "Zr251"]}, {"eV": 0.83, "state": "empty", "states_on_the_near_atoms": 0.7, "mostly_on": ["Zr254", "Zr251", "Zr273"]}], "bader_electrons_gained_by_the_electrode": 0.38, "bader_charges": {"Zr251": 2.56, "Zr254": 2.53, "Zr273": 2.45, "Zr280": 2.66}, "their_changes_from_the_clean_stack": {"Zr251": -0.16, "Zr254": -0.18, "Zr273": -0.27, "Zr280": -0.06}, "spin_on_the_near_atoms_muB": 0.85, "shift_of_the_oxide's_bands_eV_by_distance_from_that_interface": {"5 Å": -0.14, "9 Å": -0.14, "12 Å": -0.12, "15 Å": -0.08, "18 Å": -0.04}}, "r²SCAN": {"oxide_edges_nearest_the_defect_in_the_clean_stack_eV": {"valence": -2.65, "conduction": 1.5}, "those_edges_as_the_layer_of_defects_shifts_them_eV": {"valence": -2.79, "conduction": 1.36}, "peaks_that_it_adds_in_that_gap": [{"eV": -0.43, "state": "filled", "states_on_the_near_atoms": 0.8, "mostly_on": ["Zr273", "Zr254", "Zr251"]}, {"eV": 0.8, "state": "empty", "states_on_the_near_atoms": 0.7, "mostly_on": ["Zr254", "Zr251", "Zr273"]}], "bader_electrons_gained_by_the_electrode": 0.37, "bader_charges": {"Zr251": 2.53, "Zr254": 2.5, "Zr273": 2.42, "Zr280": 2.62}, "their_changes_from_the_clean_stack": {"Zr251": -0.16, "Zr254": -0.18, "Zr273": -0.25, "Zr280": -0.06}, "spin_on_the_near_atoms_muB": 0.84, "shift_of_the_oxide's_bands_eV_by_distance_from_that_interface": {"5 Å": -0.15, "9 Å": -0.15, "12 Å": -0.12, "15 Å": -0.08, "18 Å": -0.04}}}, "run_times": ["search of the defect's forms with the learned potential PET-MAD, 5 runs (299 to 301 atoms): 90 to 532 s each on 16 vCPUs (AMD EPYC, Intel Xeon).", "relaxation with r²SCAN, 17 runs (299 to 301 atoms): 106 to 980 s each on 16 vCPUs (AMD EPYC, Intel Xeon).", "single point with r²SCAN, 12 runs (299 to 301 atoms): 220 to 3,024 s each on 32 vCPUs (AMD EPYC, AMD EPYC 9755).", "relaxation with r²SCAN, 4 runs (299 atoms): 652 to 1,401 s each on 32 vCPUs (AMD EPYC 9755, Intel Xeon).", "relaxations with a learned potential, and not DFT, 5 runs (299 to 301 atoms): 10 to 19 s each on one shared H100.", "single point with HSE06, 5 runs (299 to 301 atoms): 222 to 890 s each on one H200.", "relaxation with HSE06 (300 atoms): 44 s on one H200.", "single point with HSE06, 2 runs (299 to 300 atoms): 235 to 273 s each on one H100.", "relaxation with HSE06, 3 runs (299 atoms): 82 to 147 s each on one H100.", "relaxation with HSE06 (299 atoms): 4,091 s on 60 vCPUs (AMD EPYC).", "run in the DFT code that needed a larger machine (299 atoms): 2,096 s on 60 vCPUs (AMD EPYC).", "single point with LAK, 6 runs (299 to 301 atoms): 577 to 1,632 s each on 32 vCPUs (AMD EPYC, AMD EPYC 9755).", "survey of an interstitial's places with the learned potential PET-MAD, 2 runs (301 atoms): 119 to 173 s each on 16 vCPUs (AMD EPYC).", "single point with PBEsol, 5 runs (299 to 301 atoms): 418 to 736 s each on 32 vCPUs (AMD EPYC)."]}